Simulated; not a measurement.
{"material": "amorphous Ho₀.₇Ta₀.₃O₁.₈ on 4H-SiC", "family": "amorphous insulators on GaN and silicon carbide", "design": {"channel": "4H-SiC", "host": "Ho", "guest": "Ta", "share": 0.3, "nitrogen": 0}, "what": "one periodic stack of amorphous Ho₀.₇Ta₀.₃O₁.₈ and 4H-SiC(0001), with two interfaces", "formula": "Ho21Ta9C120H24O66Si120", "method": "Quenched from the melt with the learned potential PET-MAD, and partly relaxed in r²SCAN (our DFT code) with the channel's inner planes held. The barriers use this stack's line-up, HSE06 edges for the channel, and dielectric-dependent PBE0 edges for the vibrating glass. The channel is two mirrored halves, whose backs are capped with hydrogen and face each other across a gap.", "check_against_measurements": {"summary": "Barriers for holes were compared with 18 photoemission values from three groups, mostly of simple oxides on GaN. A change of insulator within one group's values was 0.63 eV off, against 1.03 eV for predicting no change, but among the metal oxides alone it was hardly better than predicting no change. Barriers for electrons failed the same check (1.6 eV off, no better than no change), and oxynitrides, the interface's own dipole and the other properties are unchecked.", "properties": {"barrier for holes": {"bar": "missed, with an error in a change of 0.63 eV, where 0.5 was allowed and predicting no change gives 1.03", "least_change_taken_as_resolved": "0.65 eV"}}, "failed": {"barrier for electrons": "an error in a change of 1.63 eV, against a bar of 0.50 and 1.60 for predicting no change"}}, "known_limit": "Against 12 measured cases on GaN and SiC, ten of this method's conduction edges were within about 0.8 eV, as often high as low. MgO's was about 3 eV too low, and that of an oxide of Al and Ti 1.5 eV too high. So a change in the barrier for electrons between insulators was no better than predicting none. Where our DFT code holds a lanthanide's 4f shell in the core, it uses pslibrary's PAW files with an added f projector. That projector was set by agreement with VASP, so a repeat in VASP isn't wholly independent.", "caveats": ["The learned potential treated Ho as Y. DFT has Ho with its 4f shell in the core, so the edges leave out any 4f levels.", "By our own rule, a cell is partly crystallised if its cations' strongest Bragg peak is over half a perfect crystal's. Glassy ones have 0.15 to 0.4 of it, and some lie between.", "The hybrid's gaps of these glasses can miss those of real films by about 2 eV either way. Silica's is 9.9 eV against a measured 8.9 (Afanas'ev and Stesmans, 2000), and MgO's barriers on GaN are 2.3 eV for holes and 0.1 for electrons, against a measured 1.2 and 2.8 (Supardan and colleagues, 2019)."], "quench_ps": 13.8, "partly_crystallised": false, "strongest_bragg_peak_of_the_cations": 0.304, "barriers_ev": {"electrons": -0.002, "holes": 2.91}, "r2scan_gap_at_one_k_point_ev": 2.238, "largest_force_left_ev_angstrom": 0.062, "structure_from_learned_potential": {"lattice_angstrom": [[9.228, 5.328, 0.0], [-9.228, 5.328, 0.0], [0.0, 0.0, 43.895]], "sites_fractional": [["Si", 0.0005, 0.5015, 0.6253], ["Si", 0.1763, 0.8312, 0.6236], ["Si", 0.997, 0.9949, 0.6266], ["Si", 0.1646, 0.3297, 0.6247], ["Si", 0.3314, 0.6611, 0.6252], ["Si", 0.3305, 0.1608, 0.6243], ["Si", 0.4985, 0.4938, 0.6254], ["Si", 0.6611, 0.8289, 0.6258], ["Si", 0.5017, 0.0027, 0.6234], ["Si", 0.6656, 0.3314, 0.6224], ["Si", 0.8318, 0.6627, 0.623], ["Si", 0.8319, 0.1655, 0.6255], ["C", 0.1672, 0.6627, 0.6095], ["C", 0.3353, 0.9994, 0.609], ["C", 0.1626, 0.1618, 0.6108], ["C", 0.333, 0.4956, 0.6108], ["C", 0.4975, 0.8319, 0.6106], ["C", 0.4976, 0.3293, 0.6097], ["C", 0.6641, 0.6636, 0.6107], ["C", 0.8316, 0.9974, 0.6117], ["C", 0.6688, 0.1662, 0.6095], ["C", 0.8331, 0.498, 0.6094], ["C", 0.0031, 0.8316, 0.6114], ["C", 0.9984, 0.3317, 0.611], ["Si", 0.1667, 0.6658, 0.567], ["Si", 0.3337, 0.9999, 0.5666], ["Si", 0.1654, 0.1655, 0.5675], ["Si", 0.3333, 0.4992, 0.5674], ["Si", 0.4994, 0.8329, 0.5674], ["Si", 0.4993, 0.3328, 0.5669], ["Si", 0.6656, 0.6661, 0.5673], ["Si", 0.8333, 0.9998, 0.5678], ["Si", 0.6673, 0.1664, 0.5667], ["Si", 0.8336, 0.4998, 0.5667], ["Si", 0.0008, 0.8336, 0.5675], ["Si", 0.9996, 0.333, 0.5675], ["C", 0.1667, 0.5, 0.5527], ["C", 0.3333, 0.8333, 0.5527], ["C", 0.1667, 1.0, 0.5527], ["C", 0.3333, 0.3333, 0.5527], ["C", 0.5, 0.6667, 0.5527], ["C", 0.5, 0.1667, 0.5527], ["C", 0.6667, 0.5, 0.5527], ["C", 0.8333, 0.8333, 0.5527], ["C", 0.6667, 1.0, 0.5527], ["C", 0.8333, 0.3333, 0.5527], ["C", 0.0, 0.6667, 0.5527], ["C", 0.0, 0.1667, 0.5527], ["Si", 0.1667, 0.5, 0.5096], ["Si", 0.3333, 0.8333, 0.5096], ["Si", 0.1667, 1.0, 0.5096], ["Si", 0.3333, 0.3333, 0.5096], ["Si", 0.5, 0.6667, 0.5096], ["Si", 0.5, 0.1667, 0.5096], ["Si", 0.6667, 0.5, 0.5096], ["Si", 0.8333, 0.8333, 0.5096], ["Si", 0.6667, 1.0, 0.5096], ["Si", 0.8333, 0.3333, 0.5096], ["Si", 0.0, 0.6667, 0.5096], ["Si", 0.0, 0.1667, 0.5096], ["C", 0.1667, 0.6667, 0.4952], ["C", 0.3333, 0.0, 0.4952], ["C", 0.1667, 0.1667, 0.4952], ["C", 0.3333, 0.5, 0.4952], ["C", 0.5, 0.8333, 0.4952], ["C", 0.5, 0.3333, 0.4952], ["C", 0.6667, 0.6667, 0.4952], ["C", 0.8333, 0.0, 0.4952], ["C", 0.6667, 0.1667, 0.4952], ["C", 0.8333, 0.5, 0.4952], ["C", 0.0, 0.8333, 0.4952], ["C", 0.0, 0.3333, 0.4952], ["Si", 0.1667, 0.6667, 0.4522], ["Si", 0.3333, 0.0, 0.4522], ["Si", 0.1667, 0.1667, 0.4522], ["Si", 0.3333, 0.5, 0.4522], ["Si", 0.5, 0.8333, 0.4522], ["Si", 0.5, 0.3333, 0.4522], ["Si", 0.6667, 0.6667, 0.4522], ["Si", 0.8333, 0.0, 0.4522], ["Si", 0.6667, 0.1667, 0.4522], ["Si", 0.8333, 0.5, 0.4522], ["Si", 0.0, 0.8333, 0.4522], ["Si", 0.0, 0.3333, 0.4522], ["C", 1.0, 0.5, 0.438], ["C", 0.1667, 0.8333, 0.438], ["C", 0.0, 0.0, 0.438], ["C", 0.1667, 0.3333, 0.438], ["C", 0.3333, 0.6667, 0.438], ["C", 0.3333, 0.1667, 0.438], ["C", 0.5, 0.5, 0.438], ["C", 0.6667, 0.8333, 0.438], ["C", 0.5, 1.0, 0.438], ["C", 0.6667, 0.3333, 0.438], ["C", 0.8333, 0.6667, 0.438], ["C", 0.8333, 0.1667, 0.438], ["Si", 1.0, 0.5, 0.3949], ["Si", 0.1667, 0.8333, 0.3949], ["Si", 0.0, 0.0, 0.3949], ["Si", 0.1667, 0.3333, 0.3949], ["Si", 0.3333, 0.6667, 0.3949], ["Si", 0.3333, 0.1667, 0.3949], ["Si", 0.5, 0.5, 0.3949], ["Si", 0.6667, 0.8333, 0.3949], ["Si", 0.5, 1.0, 0.3949], ["Si", 0.6667, 0.3333, 0.3949], ["Si", 0.8333, 0.6667, 0.3949], ["Si", 0.8333, 0.1667, 0.3949], ["C", 0.1667, 0.6667, 0.3805], ["C", 0.3333, 0.0, 0.3805], ["C", 0.1667, 0.1667, 0.3805], ["C", 0.3333, 0.5, 0.3805], ["C", 0.5, 0.8333, 0.3805], ["C", 0.5, 0.3333, 0.3805], ["C", 0.6667, 0.6667, 0.3805], ["C", 0.8333, 0.0, 0.3805], ["C", 0.6667, 0.1667, 0.3805], ["C", 0.8333, 0.5, 0.3805], ["C", 0.0, 0.8333, 0.3805], ["C", 0.0, 0.3333, 0.3805], ["H", 0.1667, 0.6667, 0.3561], ["H", 0.3333, 0.0, 0.3561], ["H", 0.1667, 0.1667, 0.3561], ["H", 0.3333, 0.5, 0.3561], ["H", 0.5, 0.8333, 0.3561], ["H", 0.5, 0.3333, 0.3561], ["H", 0.6667, 0.6667, 0.3561], ["H", 0.8333, 0.0, 0.3561], ["H", 0.6667, 0.1667, 0.3561], ["H", 0.8333, 0.5, 0.3561], ["H", 0.0, 0.8333, 0.3561], ["H", 0.0, 0.3333, 0.3561], ["Si", 0.9987, 0.5021, 0.0004], ["Si", 0.1718, 0.8432, 0.9996], ["Si", 0.9962, 0.0005, 0.9975], ["Si", 0.1679, 0.3415, 0.9983], ["Si", 0.3369, 0.6726, 0.001], ["Si", 0.3358, 0.1711, 0.9983], ["Si", 0.5008, 0.5, 0.0013], ["Si", 0.669, 0.8349, 0.003], ["Si", 0.5024, 0.0059, 0.0005], ["Si", 0.6679, 0.3345, 0.0001], ["Si", 0.8328, 0.6664, 0.9995], ["Si", 0.8313, 0.1638, 0.0012], ["C", 0.1672, 0.6703, 0.0134], ["C", 0.3357, 0.0055, 0.0148], ["C", 0.165, 0.1701, 0.0115], ["C", 0.334, 0.5033, 0.0144], ["C", 0.5015, 0.837, 0.015], ["C", 0.5018, 0.3345, 0.0147], ["C", 0.6674, 0.6666, 0.0152], ["C", 0.8356, 0.0017, 0.0153], ["C", 0.6693, 0.17, 0.015], ["C", 0.8337, 0.5012, 0.0144], ["C", 0.0004, 0.8365, 0.0133], ["C", 0.9993, 0.3347, 0.0137], ["Si", 0.1666, 0.6675, 0.0571], ["Si", 0.3336, 0.0012, 0.0572], ["Si", 0.1661, 0.1671, 0.056], ["Si", 0.3331, 0.5002, 0.0574], ["Si", 0.4998, 0.8339, 0.0578], ["Si", 0.5003, 0.333, 0.0573], ["Si", 0.667, 0.6663, 0.0577], ["Si", 0.8345, 0.0005, 0.0578], ["Si", 0.6669, 0.1674, 0.0576], ["Si", 0.8333, 0.5002, 0.0574], ["Si", 0.0002, 0.8344, 0.0567], ["Si", 1.0, 0.3335, 0.0572], ["C", 0.1667, 0.5, 0.0716], ["C", 0.3333, 0.8333, 0.0716], ["C", 0.1667, 1.0, 0.0716], ["C", 0.3333, 0.3333, 0.0716], ["C", 0.5, 0.6667, 0.0716], ["C", 0.5, 0.1667, 0.0716], ["C", 0.6667, 0.5, 0.0716], ["C", 0.8333, 0.8333, 0.0716], ["C", 0.6667, 1.0, 0.0716], ["C", 0.8333, 0.3333, 0.0716], ["C", 0.0, 0.6667, 0.0716], ["C", 0.0, 0.1667, 0.0716], ["Si", 0.1667, 0.5, 0.1147], ["Si", 0.3333, 0.8333, 0.1147], ["Si", 0.1667, 1.0, 0.1147], ["Si", 0.3333, 0.3333, 0.1147], ["Si", 0.5, 0.6667, 0.1147], ["Si", 0.5, 0.1667, 0.1147], ["Si", 0.6667, 0.5, 0.1147], ["Si", 0.8333, 0.8333, 0.1147], ["Si", 0.6667, 1.0, 0.1147], ["Si", 0.8333, 0.3333, 0.1147], ["Si", 0.0, 0.6667, 0.1147], ["Si", 0.0, 0.1667, 0.1147], ["C", 0.1667, 0.6667, 0.1291], ["C", 0.3333, 0.0, 0.1291], ["C", 0.1667, 0.1667, 0.1291], ["C", 0.3333, 0.5, 0.1291], ["C", 0.5, 0.8333, 0.1291], ["C", 0.5, 0.3333, 0.1291], ["C", 0.6667, 0.6667, 0.1291], ["C", 0.8333, 0.0, 0.1291], ["C", 0.6667, 0.1667, 0.1291], ["C", 0.8333, 0.5, 0.1291], ["C", 0.0, 0.8333, 0.1291], ["C", 0.0, 0.3333, 0.1291], ["Si", 0.1667, 0.6667, 0.1721], ["Si", 0.3333, 0.0, 0.1721], ["Si", 0.1667, 0.1667, 0.1721], ["Si", 0.3333, 0.5, 0.1721], ["Si", 0.5, 0.8333, 0.1721], ["Si", 0.5, 0.3333, 0.1721], ["Si", 0.6667, 0.6667, 0.1721], ["Si", 0.8333, 0.0, 0.1721], ["Si", 0.6667, 0.1667, 0.1721], ["Si", 0.8333, 0.5, 0.1721], ["Si", 0.0, 0.8333, 0.1721], ["Si", 0.0, 0.3333, 0.1721], ["C", 1.0, 0.5, 0.1863], ["C", 0.1667, 0.8333, 0.1863], ["C", 0.0, 0.0, 0.1863], ["C", 0.1667, 0.3333, 0.1863], ["C", 0.3333, 0.6667, 0.1863], ["C", 0.3333, 0.1667, 0.1863], ["C", 0.5, 0.5, 0.1863], ["C", 0.6667, 0.8333, 0.1863], ["C", 0.5, 1.0, 0.1863], ["C", 0.6667, 0.3333, 0.1863], ["C", 0.8333, 0.6667, 0.1863], ["C", 0.8333, 0.1667, 0.1863], ["Si", 1.0, 0.5, 0.2294], ["Si", 0.1667, 0.8333, 0.2294], ["Si", 0.0, 0.0, 0.2294], ["Si", 0.1667, 0.3333, 0.2294], ["Si", 0.3333, 0.6667, 0.2294], ["Si", 0.3333, 0.1667, 0.2294], ["Si", 0.5, 0.5, 0.2294], ["Si", 0.6667, 0.8333, 0.2294], ["Si", 0.5, 1.0, 0.2294], ["Si", 0.6667, 0.3333, 0.2294], ["Si", 0.8333, 0.6667, 0.2294], ["Si", 0.8333, 0.1667, 0.2294], ["C", 0.1667, 0.6667, 0.2438], ["C", 0.3333, 0.0, 0.2438], ["C", 0.1667, 0.1667, 0.2438], ["C", 0.3333, 0.5, 0.2438], ["C", 0.5, 0.8333, 0.2438], ["C", 0.5, 0.3333, 0.2438], ["C", 0.6667, 0.6667, 0.2438], ["C", 0.8333, 0.0, 0.2438], ["C", 0.6667, 0.1667, 0.2438], ["C", 0.8333, 0.5, 0.2438], ["C", 0.0, 0.8333, 0.2438], ["C", 0.0, 0.3333, 0.2438], ["H", 0.1667, 0.6667, 0.2682], ["H", 0.3333, 0.0, 0.2682], ["H", 0.1667, 0.1667, 0.2682], ["H", 0.3333, 0.5, 0.2682], ["H", 0.5, 0.8333, 0.2682], ["H", 0.5, 0.3333, 0.2682], ["H", 0.6667, 0.6667, 0.2682], ["H", 0.8333, 0.0, 0.2682], ["H", 0.6667, 0.1667, 0.2682], ["H", 0.8333, 0.5, 0.2682], ["H", 0.0, 0.8333, 0.2682], ["H", 0.0, 0.3333, 0.2682], ["Ta", 0.4031, 0.5552, 0.7481], ["O", 0.3926, 0.8872, 0.8738], ["Ho", 0.3849, 0.9238, 0.9252], ["O", 0.3476, 0.1853, 0.962], ["O", 0.0024, 0.507, 0.6621], ["O", 0.8522, 0.103, 0.8308], ["Ho", 0.0875, 0.5344, 0.8009], ["O", 0.5871, 0.4578, 0.8422], ["O", 0.6938, 0.3423, 0.8962], ["O", 0.2171, 0.4127, 0.7295], ["O", 0.9504, 0.2978, 0.7835], ["O", 0.2027, 0.8398, 0.7236], ["O", 0.5727, 0.7487, 0.8345], ["O", 0.8406, 0.6965, 0.7214], ["O", 0.8544, 0.8448, 0.8319], ["Ho", 0.7968, 0.9787, 0.6952], ["O", 0.256, 0.0343, 0.8356], ["O", 0.2349, 0.1363, 0.735], ["O", 0.9433, 0.6296, 0.7943], ["O", 0.6649, 0.3285, 0.66], ["Ta", 0.2184, 0.9719, 0.7536], ["O", 0.5, 0.498, 0.9642], ["O", 0.983, 0.9764, 0.6649], ["O", 0.9704, 0.9862, 0.9595], ["O", 0.6235, 0.0137, 0.7999], ["Ta", 0.7332, 0.9115, 0.8137], ["O", 0.3096, 0.3172, 0.7855], ["Ho", 0.9958, 0.807, 0.9335], ["O", 0.0353, 0.4277, 0.903], ["O", 0.1997, 0.8327, 0.6608], ["Ho", 0.4865, 0.2969, 0.7624], ["O", 0.1702, 0.3802, 0.9613], ["O", 0.3828, 0.1276, 0.9026], ["O", 0.6164, 0.2036, 0.8372], ["O", 0.8329, 0.6595, 0.9627], ["O", 0.0802, 0.8978, 0.8852], ["Ho", 0.402, 0.4953, 0.8185], ["O", 0.5198, 0.2302, 0.7147], ["Ta", 0.6446, 0.1866, 0.693], ["O", 0.6212, 0.017, 0.7123], ["O", 0.3399, 0.6771, 0.9628], ["O", 0.8645, 0.1431, 0.9047], ["O", 0.6527, 0.8279, 0.6628], ["O", 0.8646, 0.6054, 0.8612], ["O", 0.1611, 0.3259, 0.6624], ["O", 0.8083, 0.3397, 0.7111], ["O", 0.8252, 0.1679, 0.6644], ["O", 0.598, 0.905, 0.9182], ["Ho", 0.5301, 0.6679, 0.933], ["O", 0.4886, 0.4509, 0.7256], ["O", 0.8312, 0.6554, 0.6605], ["Ta", 0.2314, 0.0787, 0.8753], ["O", 0.9711, 0.1558, 0.7201], ["O", 0.4591, 0.7189, 0.7269], ["Ho", 0.0169, 0.3609, 0.6939], ["O", 0.3301, 0.6576, 0.6621], ["Ta", 0.7897, 0.9825, 0.9318], ["Ho", 0.0202, 0.8079, 0.6861], ["O", 0.3247, 0.5767, 0.9068], ["Ho", 0.8114, 0.6996, 0.769], ["O", 0.5099, 0.0147, 0.9642], ["Ho", 0.8298, 0.312, 0.9314], ["Ho", 0.7077, 0.6865, 0.8685], ["Ho", 0.0353, 0.8014, 0.8286], ["O", 0.5637, 0.5709, 0.7775], ["Ho", 0.423, 0.9688, 0.8279], ["O", 0.0565, 0.9112, 0.7781], ["O", 0.4994, 0.4765, 0.663], ["Ho", 0.0881, 0.2158, 0.7609], ["O", 0.8241, 0.1463, 0.9634], ["O", 0.511, 0.0235, 0.661], ["O", 0.3061, 0.5792, 0.783], ["O", 0.9983, 0.4956, 0.9621], ["O", 0.3222, 0.1526, 0.661], ["O", 0.6889, 0.3128, 0.78], ["Ta", 0.1741, 0.5341, 0.9354], ["Ta", 0.7623, 0.2229, 0.8037], ["Ho", 0.2347, 0.6623, 0.8711], ["O", 0.8057, 0.8337, 0.9102], ["Ho", 0.008, 0.271, 0.8645], ["Ta", 0.7202, 0.401, 0.8557], ["Ho", 0.3136, 0.297, 0.6915], ["O", 0.8821, 0.3792, 0.8356], ["O", 0.182, 0.8624, 0.9626], ["O", 0.1902, 0.47, 0.8406], ["O", 0.5717, 0.5361, 0.9027], ["O", 0.1737, 0.2146, 0.8744], ["O", 0.382, 0.048, 0.7774], ["Ho", 0.3906, 0.8305, 0.6917], ["O", 0.7836, 0.8943, 0.7747], ["O", 0.6752, 0.3348, 0.9624], ["Ho", 0.679, 0.5011, 0.6931], ["O", 0.2087, 0.7454, 0.8262], ["Ho", 0.512, 0.3399, 0.9314], ["O", 0.1701, 0.7053, 0.9173], ["O", 0.6781, 0.8383, 0.9661]]}, "structure_after_r2scan": {"lattice_angstrom": [[9.228, 5.328, 0.0], [-9.228, 5.328, 0.0], [0.0, 0.0, 43.895]], "sites_fractional": [["Si", 0.0006, 0.5009, 0.6251], ["Si", 0.1738, 0.8308, 0.6237], ["Si", 0.9966, 0.9955, 0.6262], ["Si", 0.165, 0.3302, 0.6245], ["Si", 0.3319, 0.6633, 0.6251], ["Si", 0.3301, 0.1613, 0.6243], ["Si", 0.4982, 0.494, 0.6252], ["Si", 0.6617, 0.8291, 0.6255], ["Si", 0.5009, 0.0027, 0.6234], ["Si", 0.6656, 0.3319, 0.6225], ["Si", 0.8318, 0.6626, 0.6231], ["Si", 0.8318, 0.1655, 0.6251], ["C", 0.1668, 0.6633, 0.6095], ["C", 0.334, 0.999, 0.6092], ["C", 0.1627, 0.1623, 0.6107], ["C", 0.3331, 0.4969, 0.6109], ["C", 0.4983, 0.8326, 0.6105], ["C", 0.4977, 0.3294, 0.6097], ["C", 0.6642, 0.6636, 0.6108], ["C", 0.8315, 0.9977, 0.6115], ["C", 0.6683, 0.1666, 0.6097], ["C", 0.833, 0.4981, 0.6095], ["C", 0.002, 0.8315, 0.6113], ["C", 0.9986, 0.3315, 0.6109], ["Si", 0.1667, 0.6659, 0.567], ["Si", 0.3334, 0.9997, 0.5667], ["Si", 0.1654, 0.1655, 0.5674], ["Si", 0.3334, 0.4995, 0.5675], ["Si", 0.4994, 0.8331, 0.5674], ["Si", 0.4993, 0.3327, 0.5669], ["Si", 0.6656, 0.6658, 0.5674], ["Si", 0.8332, 0.9999, 0.5677], ["Si", 0.6672, 0.1665, 0.5667], ["Si", 0.8335, 0.4997, 0.5668], ["Si", 0.0007, 0.8334, 0.5674], ["Si", 0.9996, 0.3329, 0.5674], ["C", 0.1667, 0.5, 0.5527], ["C", 0.3333, 0.8333, 0.5527], ["C", 0.1667, 1.0, 0.5527], ["C", 0.3333, 0.3333, 0.5527], ["C", 0.5, 0.6667, 0.5527], ["C", 0.5, 0.1667, 0.5527], ["C", 0.6667, 0.5, 0.5527], ["C", 0.8333, 0.8333, 0.5527], ["C", 0.6667, 1.0, 0.5527], ["C", 0.8333, 0.3333, 0.5527], ["C", 0.0, 0.6667, 0.5527], ["C", 0.0, 0.1667, 0.5527], ["Si", 0.1667, 0.5, 0.5096], ["Si", 0.3333, 0.8333, 0.5096], ["Si", 0.1667, 1.0, 0.5096], ["Si", 0.3333, 0.3333, 0.5096], ["Si", 0.5, 0.6667, 0.5096], ["Si", 0.5, 0.1667, 0.5096], ["Si", 0.6667, 0.5, 0.5096], ["Si", 0.8333, 0.8333, 0.5096], ["Si", 0.6667, 1.0, 0.5096], ["Si", 0.8333, 0.3333, 0.5096], ["Si", 0.0, 0.6667, 0.5096], ["Si", 0.0, 0.1667, 0.5096], ["C", 0.1667, 0.6667, 0.4952], ["C", 0.3333, 0.0, 0.4952], ["C", 0.1667, 0.1667, 0.4952], ["C", 0.3333, 0.5, 0.4952], ["C", 0.5, 0.8333, 0.4952], ["C", 0.5, 0.3333, 0.4952], ["C", 0.6667, 0.6667, 0.4952], ["C", 0.8333, 0.0, 0.4952], ["C", 0.6667, 0.1667, 0.4952], ["C", 0.8333, 0.5, 0.4952], ["C", 0.0, 0.8333, 0.4952], ["C", 0.0, 0.3333, 0.4952], ["Si", 0.1667, 0.6667, 0.4522], ["Si", 0.3333, 0.0, 0.4522], ["Si", 0.1667, 0.1667, 0.4522], ["Si", 0.3333, 0.5, 0.4522], ["Si", 0.5, 0.8333, 0.4522], ["Si", 0.5, 0.3333, 0.4522], ["Si", 0.6667, 0.6667, 0.4522], ["Si", 0.8333, 0.0, 0.4522], ["Si", 0.6667, 0.1667, 0.4522], ["Si", 0.8333, 0.5, 0.4522], ["Si", 0.0, 0.8333, 0.4522], ["Si", 0.0, 0.3333, 0.4522], ["C", 1.0, 0.5, 0.438], ["C", 0.1667, 0.8333, 0.438], ["C", 0.0, 0.0, 0.438], ["C", 0.1667, 0.3333, 0.438], ["C", 0.3333, 0.6667, 0.438], ["C", 0.3333, 0.1667, 0.438], ["C", 0.5, 0.5, 0.438], ["C", 0.6667, 0.8333, 0.438], ["C", 0.5, 1.0, 0.438], ["C", 0.6667, 0.3333, 0.438], ["C", 0.8333, 0.6667, 0.438], ["C", 0.8333, 0.1667, 0.438], ["Si", 1.0, 0.5, 0.3949], ["Si", 0.1667, 0.8333, 0.3949], ["Si", 0.0, 0.0, 0.3949], ["Si", 0.1667, 0.3333, 0.3949], ["Si", 0.3333, 0.6667, 0.3949], ["Si", 0.3333, 0.1667, 0.3949], ["Si", 0.5, 0.5, 0.3949], ["Si", 0.6667, 0.8333, 0.3949], ["Si", 0.5, 1.0, 0.3949], ["Si", 0.6667, 0.3333, 0.3949], ["Si", 0.8333, 0.6667, 0.3949], ["Si", 0.8333, 0.1667, 0.3949], ["C", 0.1667, 0.6667, 0.3805], ["C", 0.3333, 0.0, 0.3805], ["C", 0.1667, 0.1667, 0.3805], ["C", 0.3333, 0.5, 0.3805], ["C", 0.5, 0.8333, 0.3805], ["C", 0.5, 0.3333, 0.3805], ["C", 0.6667, 0.6667, 0.3805], ["C", 0.8333, 0.0, 0.3805], ["C", 0.6667, 0.1667, 0.3805], ["C", 0.8333, 0.5, 0.3805], ["C", 0.0, 0.8333, 0.3805], ["C", 0.0, 0.3333, 0.3805], ["H", 0.1667, 0.6667, 0.3561], ["H", 0.3333, 0.0, 0.3561], ["H", 0.1667, 0.1667, 0.3561], ["H", 0.3333, 0.5, 0.3561], ["H", 0.5, 0.8333, 0.3561], ["H", 0.5, 0.3333, 0.3561], ["H", 0.6667, 0.6667, 0.3561], ["H", 0.8333, 0.0, 0.3561], ["H", 0.6667, 0.1667, 0.3561], ["H", 0.8333, 0.5, 0.3561], ["H", 0.0, 0.8333, 0.3561], ["H", 0.0, 0.3333, 0.3561], ["Si", 0.9993, 0.5022, 0.0], ["Si", 0.1709, 0.8419, 0.999], ["Si", 0.9959, 0.0016, 0.9978], ["Si", 0.1673, 0.3404, 0.9982], ["Si", 0.3364, 0.671, 0.0011], ["Si", 0.3356, 0.17, 0.998], ["Si", 0.4996, 0.4992, 0.0013], ["Si", 0.6682, 0.8351, 0.0027], ["Si", 0.5012, 0.0043, 0.0001], ["Si", 0.6676, 0.3342, 0.0], ["Si", 0.8316, 0.6658, 0.9992], ["Si", 0.8303, 0.1638, 0.0009], ["C", 0.1673, 0.6702, 0.0131], ["C", 0.3346, 0.0041, 0.0143], ["C", 0.1656, 0.17, 0.0113], ["C", 0.3332, 0.5021, 0.0144], ["C", 0.5008, 0.8363, 0.0148], ["C", 0.5012, 0.334, 0.0144], ["C", 0.6666, 0.6666, 0.0148], ["C", 0.8346, 0.0018, 0.0151], ["C", 0.6679, 0.169, 0.0146], ["C", 0.8339, 0.5013, 0.014], ["C", 1.0, 0.8362, 0.0128], ["C", 0.9987, 0.3341, 0.0134], ["Si", 0.1666, 0.6675, 0.057], ["Si", 0.3334, 0.0009, 0.057], ["Si", 0.1662, 0.1671, 0.056], ["Si", 0.333, 0.4999, 0.0574], ["Si", 0.4997, 0.8337, 0.0576], ["Si", 0.5002, 0.3329, 0.0572], ["Si", 0.6668, 0.6663, 0.0576], ["Si", 0.8341, 0.0005, 0.0577], ["Si", 0.6667, 0.1671, 0.0574], ["Si", 0.8334, 0.5001, 0.0572], ["Si", 0.0001, 0.8342, 0.0565], ["Si", 0.9997, 0.3332, 0.057], ["C", 0.1667, 0.5, 0.0716], ["C", 0.3333, 0.8333, 0.0716], ["C", 0.1667, 1.0, 0.0716], ["C", 0.3333, 0.3333, 0.0716], ["C", 0.5, 0.6667, 0.0716], ["C", 0.5, 0.1667, 0.0716], ["C", 0.6667, 0.5, 0.0716], ["C", 0.8333, 0.8333, 0.0716], ["C", 0.6667, 1.0, 0.0716], ["C", 0.8333, 0.3333, 0.0716], ["C", 0.0, 0.6667, 0.0716], ["C", 0.0, 0.1667, 0.0716], ["Si", 0.1667, 0.5, 0.1147], ["Si", 0.3333, 0.8333, 0.1147], ["Si", 0.1667, 1.0, 0.1147], ["Si", 0.3333, 0.3333, 0.1147], ["Si", 0.5, 0.6667, 0.1147], ["Si", 0.5, 0.1667, 0.1147], ["Si", 0.6667, 0.5, 0.1147], ["Si", 0.8333, 0.8333, 0.1147], ["Si", 0.6667, 1.0, 0.1147], ["Si", 0.8333, 0.3333, 0.1147], ["Si", 0.0, 0.6667, 0.1147], ["Si", 0.0, 0.1667, 0.1147], ["C", 0.1667, 0.6667, 0.1291], ["C", 0.3333, 0.0, 0.1291], ["C", 0.1667, 0.1667, 0.1291], ["C", 0.3333, 0.5, 0.1291], ["C", 0.5, 0.8333, 0.1291], ["C", 0.5, 0.3333, 0.1291], ["C", 0.6667, 0.6667, 0.1291], ["C", 0.8333, 0.0, 0.1291], ["C", 0.6667, 0.1667, 0.1291], ["C", 0.8333, 0.5, 0.1291], ["C", 0.0, 0.8333, 0.1291], ["C", 0.0, 0.3333, 0.1291], ["Si", 0.1667, 0.6667, 0.1721], ["Si", 0.3333, 0.0, 0.1721], ["Si", 0.1667, 0.1667, 0.1721], ["Si", 0.3333, 0.5, 0.1721], ["Si", 0.5, 0.8333, 0.1721], ["Si", 0.5, 0.3333, 0.1721], ["Si", 0.6667, 0.6667, 0.1721], ["Si", 0.8333, 0.0, 0.1721], ["Si", 0.6667, 0.1667, 0.1721], ["Si", 0.8333, 0.5, 0.1721], ["Si", 0.0, 0.8333, 0.1721], ["Si", 0.0, 0.3333, 0.1721], ["C", 1.0, 0.5, 0.1863], ["C", 0.1667, 0.8333, 0.1863], ["C", 0.0, 0.0, 0.1863], ["C", 0.1667, 0.3333, 0.1863], ["C", 0.3333, 0.6667, 0.1863], ["C", 0.3333, 0.1667, 0.1863], ["C", 0.5, 0.5, 0.1863], ["C", 0.6667, 0.8333, 0.1863], ["C", 0.5, 1.0, 0.1863], ["C", 0.6667, 0.3333, 0.1863], ["C", 0.8333, 0.6667, 0.1863], ["C", 0.8333, 0.1667, 0.1863], ["Si", 1.0, 0.5, 0.2294], ["Si", 0.1667, 0.8333, 0.2294], ["Si", 0.0, 0.0, 0.2294], ["Si", 0.1667, 0.3333, 0.2294], ["Si", 0.3333, 0.6667, 0.2294], ["Si", 0.3333, 0.1667, 0.2294], ["Si", 0.5, 0.5, 0.2294], ["Si", 0.6667, 0.8333, 0.2294], ["Si", 0.5, 1.0, 0.2294], ["Si", 0.6667, 0.3333, 0.2294], ["Si", 0.8333, 0.6667, 0.2294], ["Si", 0.8333, 0.1667, 0.2294], ["C", 0.1667, 0.6667, 0.2438], ["C", 0.3333, 0.0, 0.2438], ["C", 0.1667, 0.1667, 0.2438], ["C", 0.3333, 0.5, 0.2438], ["C", 0.5, 0.8333, 0.2438], ["C", 0.5, 0.3333, 0.2438], ["C", 0.6667, 0.6667, 0.2438], ["C", 0.8333, 0.0, 0.2438], ["C", 0.6667, 0.1667, 0.2438], ["C", 0.8333, 0.5, 0.2438], ["C", 0.0, 0.8333, 0.2438], ["C", 0.0, 0.3333, 0.2438], ["H", 0.1667, 0.6667, 0.2682], ["H", 0.3333, 0.0, 0.2682], ["H", 0.1667, 0.1667, 0.2682], ["H", 0.3333, 0.5, 0.2682], ["H", 0.5, 0.8333, 0.2682], ["H", 0.5, 0.3333, 0.2682], ["H", 0.6667, 0.6667, 0.2682], ["H", 0.8333, 0.0, 0.2682], ["H", 0.6667, 0.1667, 0.2682], ["H", 0.8333, 0.5, 0.2682], ["H", 0.0, 0.8333, 0.2682], ["H", 0.0, 0.3333, 0.2682], ["Ta", 0.4006, 0.5579, 0.7481], ["O", 0.3984, 0.9029, 0.8735], ["Ho", 0.3749, 0.9318, 0.9257], ["O", 0.3489, 0.1807, 0.9614], ["O", 0.0019, 0.503, 0.6619], ["O", 0.8515, 0.108, 0.8311], ["Ho", 0.0878, 0.5378, 0.8028], ["O", 0.5837, 0.463, 0.8425], ["O", 0.6951, 0.3457, 0.8966], ["O", 0.2137, 0.4152, 0.7293], ["O", 0.9506, 0.3038, 0.7838], ["O", 0.2, 0.8469, 0.7236], ["O", 0.5681, 0.7482, 0.8355], ["O", 0.8355, 0.6988, 0.7219], ["O", 0.8528, 0.8475, 0.8323], ["Ho", 0.7949, 0.9818, 0.6945], ["O", 0.2496, 0.0359, 0.8358], ["O", 0.2341, 0.141, 0.7354], ["O", 0.9441, 0.6346, 0.7953], ["O", 0.6656, 0.3311, 0.6603], ["Ta", 0.2138, 0.9752, 0.7542], ["O", 0.4971, 0.4952, 0.9641], ["O", 0.9817, 0.9775, 0.6645], ["O", 0.9709, 0.99, 0.9597], ["O", 0.6214, 0.0183, 0.8008], ["Ta", 0.7305, 0.9144, 0.8149], ["O", 0.3103, 0.3237, 0.7848], ["Ho", 0.989, 0.8206, 0.935], ["O", 0.0338, 0.427, 0.9033], ["O", 0.1919, 0.8315, 0.6611], ["Ho", 0.4833, 0.2989, 0.762], ["O", 0.1693, 0.3758, 0.9608], ["O", 0.3827, 0.1374, 0.902], ["O", 0.614, 0.2116, 0.8367], ["O", 0.8292, 0.6601, 0.9621], ["O", 0.0822, 0.9008, 0.8869], ["Ho", 0.4014, 0.4984, 0.8182], ["O", 0.5215, 0.2365, 0.7147], ["Ta", 0.6446, 0.1891, 0.6932], ["O", 0.619, 0.0172, 0.7116], ["O", 0.34, 0.6721, 0.9628], ["O", 0.8507, 0.1452, 0.9038], ["O", 0.6564, 0.8287, 0.6624], ["O", 0.8613, 0.6109, 0.8609], ["O", 0.1622, 0.326, 0.6623], ["O", 0.8112, 0.3359, 0.711], ["O", 0.8257, 0.1671, 0.6641], ["O", 0.5871, 0.8983, 0.9173], ["Ho", 0.5293, 0.6656, 0.9337], ["O", 0.4842, 0.4523, 0.7254], ["O", 0.8323, 0.6563, 0.6608], ["Ta", 0.227, 0.0824, 0.8756], ["O", 0.973, 0.1551, 0.7197], ["O", 0.4496, 0.7181, 0.7264], ["Ho", 0.017, 0.3588, 0.6932], ["O", 0.3323, 0.6652, 0.662], ["Ta", 0.7772, 0.9842, 0.931], ["Ho", 0.0159, 0.8128, 0.6866], ["O", 0.3272, 0.5641, 0.9065], ["Ho", 0.8127, 0.7059, 0.7697], ["O", 0.5079, 0.0107, 0.9636], ["Ho", 0.8323, 0.3179, 0.9318], ["Ho", 0.7065, 0.6904, 0.8689], ["Ho", 0.0331, 0.8017, 0.8299], ["O", 0.5618, 0.5755, 0.7773], ["Ho", 0.4206, 0.9787, 0.828], ["O", 0.0516, 0.9109, 0.7787], ["O", 0.4979, 0.4759, 0.6629], ["Ho", 0.0894, 0.2265, 0.7604], ["O", 0.822, 0.1482, 0.9628], ["O", 0.509, 0.0231, 0.661], ["O", 0.3016, 0.5793, 0.783], ["O", 0.0019, 0.4981, 0.9615], ["O", 0.322, 0.1553, 0.6611], ["O", 0.6854, 0.3131, 0.7793], ["Ta", 0.178, 0.5314, 0.935], ["Ta", 0.7609, 0.2278, 0.8038], ["Ho", 0.2612, 0.6746, 0.8714], ["O", 0.8051, 0.8424, 0.9096], ["Ho", 0.004, 0.2763, 0.8652], ["Ta", 0.7175, 0.4062, 0.8564], ["Ho", 0.3127, 0.2982, 0.6912], ["O", 0.8797, 0.3843, 0.8358], ["O", 0.1781, 0.859, 0.9616], ["O", 0.1905, 0.4737, 0.8406], ["O", 0.5808, 0.5413, 0.9037], ["O", 0.1624, 0.2125, 0.8738], ["O", 0.3792, 0.0534, 0.7775], ["Ho", 0.3837, 0.8342, 0.6916], ["O", 0.7766, 0.893, 0.776], ["O", 0.675, 0.3348, 0.9622], ["Ho", 0.6755, 0.5048, 0.6928], ["O", 0.2103, 0.7499, 0.8273], ["Ho", 0.5141, 0.3414, 0.932], ["O", 0.1883, 0.7067, 0.9156], ["O", 0.6766, 0.8395, 0.9656]]}, "definitions": "The barrier for holes is the channel's valence edge less the insulator's, and that for electrons is the insulator's conduction edge less the channel's. By our own rule, the glass's valence edge passes over one filled level for every 20 anions, which in oxides usually puts it 0.2 to 0.7 eV under the highest, and with nitrogen can put it further. Its conduction edge passes over up to as many empty levels that are spread over fewer than ten atoms.", "run_times": ["r²SCAN and HSE06 on the channel's crystal in our DFT code (8 atoms): 8 s on 16 vCPUs (Intel Xeon).", "melt, quench and vibrations of the glass with PET-MAD, 6 runs (95 atoms): 1,827 to 1,907 s each on 4 vCPUs (AMD EPYC).", "r²SCAN relaxation of the glass in our DFT code, 6 runs (95 atoms): 103 to 598 s each on 16 vCPUs (AMD EPYC).", "levels of the glass in our DFT code, once with HSE06 and twice with dielectric-dependent PBE0, 6 runs (95 atoms): 207 to 459 s each on 16 vCPUs (AMD EPYC, Intel Xeon).", "melt and quench of the insulator on the channel with PET-MAD, 10 runs (264 atoms): 748 to 2,140 s each on 16 vCPUs (AMD EPYC, Intel Xeon).", "r²SCAN relaxation of the stack in our DFT code, 10 runs (360 atoms): 237 to 390 s each on 16 vCPUs (AMD EPYC, Intel Xeon)."]}